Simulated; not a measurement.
{"formula": "Na3AgO2", "space_group": "Ibam", "property": "point defect", "of": {"defect": "Mg on Na's site", "site": ["Na", "4a", 0, 0, 0.25]}, "method": {"name": "HSE06 supercell at one k-point, with the atoms held where r²SCAN left them after a search in PBEsol, and corrected for its size", "program": "VASP 6.6.1, with our DFT code for the band gap and the permittivities, and pydefect 0.10.1 for the correction"}, "notes": ["Charges from +1 to −1 were calculated, in a supercell of 60 atoms whose images lie 10.2 Å apart. There, at one mean-value k-point, away from Γ, VASP relaxed eleven defect structures with PBEsol, and then, with r²SCAN, the best at each charge that the defect held. A relaxation stops, often at its first step in the second functional, once it is predicted to gain under 4 meV more in the first or 8 meV in the second, and that gain is counted. One that runs out of steps may have up to 50 meV left. The size correction (after Kumagai and Oba) uses a static permittivity of 6.8 to 7.1 by axis. Of two sites it is on the one that is lowest at a charge of +1, by 0.00 eV in PBEsol. Its other charges were started only there, and on another site its levels may differ.", "Only the nearest neighbours are listed, so longer bonds may be left out.", "A shallow level's depth isn't the hybrid's own, since the model takes its mass and permittivity from the study in r²SCAN.", "The remaining notes are on the crystal's structure and ground state.", "r²SCAN puts Cu's and Ag's filled d levels too high, so such a compound's gap is typically 0.8 to 1.5 eV too narrow, and can close."], "caution": "Some of these results are doubtful; see the notes after them.", "structure": {"cell": {"a": 5.432, "b": 10.843, "c": 5.882}, "sites": [["Na", "4a", 0, 0, 0.25], ["Na", "8g", 0, 0.2604, 0.25], ["Ag", "4d", 0.5, 0, 0], ["O", "8j", 0.2258, 0.1353, 0]], "relaxed_in": "r²SCAN", "starting_structure": "a measured one from the Crystallography Open Database"}, "values": {"host_band_gap_eV": 2.28, "stable_charges": [1, 0], "transition_levels": [{"charges": "+1/0", "above_valence_band_eV": 2.08, "below_conduction_band_eV": 0.2, "kind": "shallow donor"}]}, "ground_state": {"method": "r²SCAN", "program": "our DFT code", "energy_above_hull_meV_per_atom": 0, "magnetic_order": "none"}, "notes_on_the_results": {"notes": ["VASP then ran HSE06 on two of the defect's structures and on the perfect cell, with the atoms held. Those are the states that were stable in r²SCAN or might become so, and the hybrid hasn't tested any other charge. The valence-band top is the perfect cell's highest level, moved by r²SCAN's step from its k-point to the true top, and the gap of 2.3 eV is HSE06's by our DFT code.", "As the Fermi level rises through the gap, the defect's charge goes from +1 to 0. (+1/0) is shallow: no deeper state of its electron was found, and a hydrogen-like model with a calculated band mass of 0.7 free-electron masses binds it by roughly 0.2 eV. No negative state was found to be stable in the gap.", "Counting from the valence-band top, the study from r²SCAN's energies, in the same gap, has (+1/0) shallow, about 0.2 eV from the conduction-band bottom by a hydrogen-like model.", "At a charge of +1, it has 4 O at 2.06 Å and 4 Na at 2.88 to 3.00 Å, where Na had 4 O at 2.41 Å and 4 Na at 2.82 to 2.94 Å.", "In HSE06 some of the charge is in a band at a charge of 0, so that state is left out.", "At a charge of −1 the extra electrons spread widely from each of the search's usual starting structures that settled in PBEsol, whose conduction band lies too low. So four distorted starting structures were relaxed again at a k-point where that band lies 0.60 eV higher. None gave a settled structure with those electrons localised in the gap. A DX centre isn't ruled out.", "These further numbers aren't settled. A state at a charge of 0 isn't counted, since some of the charge is in a band. If it is counted, then by HSE06's own states, at +1 and 0, (+1/0) lies 0.05 eV below the conduction-band bottom. The energy of so spread an electron depends on the cell. At its one k-point, the perfect crystal's lowest empty level lies 0.47 eV above the conduction-band bottom, and the electron gains up to 0.15 eV by exchange with itself.", "The remaining notes are on the crystal's structure and ground state.", "Learned potentials relaxed some other structures of this formula and put them higher, and DFT didn't calculate them, so one may still be lower."], "on_the_method": {"known_error": "Twenty donors' levels were 0.13 eV from measured ones on average, but the eight deeper than 0.1 eV were 0.3 off and the worst 1.2."}}, "run_times": {"this_property": ["Our DFT code, r²SCAN single point (12 atoms, 72 k-points): 8 s on 4 vCPUs (AMD EPYC).", "Our DFT code, HSE06 single point with band energies (12 atoms, 75 k-points, bands at 1 k-point): 37 s on 16 vCPUs (AMD EPYC).", "Our DFT code, r²SCAN single point with band energies (12 atoms, 135 k-points, bands at 4 k-points): 12 s on 4 vCPUs (AMD EPYC).", "Our DFT code, r²SCAN DFPT Γ-point phonons, permittivity and Born charges with their ground state (12 atoms, 96 k-points, further k-points of its own for the field's response): 38 s on 16 vCPUs (AMD EPYC).", "pydefect, finite-size charge corrections, 11 runs: 2 to 3 s each on 4 vCPUs, summing to 25 s.", "Its runs, timed or not, include those on the perfect crystal, and the semilocal search for the defect's structures."]}}